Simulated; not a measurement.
{"formula": "InAsTe3", "space_group": "P2_1/m", "property": "Seebeck coefficient against doping and temperature", "of": {"carriers": "electrons"}, "method": {"name": "Boltzmann equation at a constant relaxation time, on r²SCAN's bands with spin–orbit coupling and without rVV10", "program": "The DFT code and BoltzTraP2 26.3.1", "known_error": "In our tests on six undoped semimetals at 300 K, it had the wrong sign in four, and missed the measured coefficients by 9 to 177 μV/K. In later tests with the DFT code on ScAs and WSi₂, whose bands overlap by over 1 eV, it had the right signs, and missed their small coefficients by up to 7 μV/K. In our tests on 18 doped crystals with gaps under 1 eV in r²SCAN, it missed 76 measured coefficients by 24 μV/K in the median, and nine in ten by under 100. Our checks add no k-points between the lines that a note describes, so a value can occasionally be off by several times what they show, above all where many bands cross near an edge, as in a supercell."}, "notes": ["Each mass is that of one parabolic band with as many electrons and the same conductivity or Seebeck coefficient. Those are of the electrons alone, and count the undoped crystal's own among them.", "The values without an axis are for grains of all orientations side by side. In so low a symmetry the axes are the conductivity's principal ones, which are found anew at each doping and temperature.", "While one sign of carrier conducts, the coefficient depends on how the relaxation time changes with energy, and not on its length. The second set of values has scattering in proportion to the density of states, which in doped crystals missed measurements by more, nearly always falling short, and sometimes had the wrong sign. Among undoped semimetals it had the measured sign in CoSi, NbP, NbAs, TaAs and ScAs, but on r²SCAN's bands not in Fe₂VAl.", "Doping only moves the Fermi level in the static crystal's bands, which is crude at 10²¹ per cm³. Phonon drag and polarons are left out, and whether the crystal can be so doped or so heated isn't calculated."], "caution": "Some of these results are doubtful; see the notes after them.", "values": {"net_doping_per_cm3": [1e+18, 1e+19, 1e+20, 1e+21], "seebeck_coefficient_microvolt_per_K": {"300 K": [11, -10, -58, null], "600 K": [-31, -40, -94, null], "900 K": [-68, -72, -103, -75]}, "seebeck_coefficient_with_scattering_by_density_of_states_microvolt_per_K": {"300 K": [-80, -69, 8, null], "600 K": [-51, -47, -17, null], "900 K": [-48, -47, -36, -8]}, "seebeck_coefficient_by_axis_microvolt_per_K": {"best conducting": {"300 K": [-26, -39, -54, null], "600 K": [-53, -60, -91, null], "900 K": [-76, -79, -100, -69]}, "second": {"300 K": [8, -12, -59, null], "600 K": [-51, -58, -101, null], "900 K": [-95, -98, -119, -75]}, "third": {"300 K": [126, 101, -76, null], "600 K": [84, 67, -88, null], "900 K": [13, 5, -71, -88]}}, "conductivity_over_relaxation_time_1e18_per_ohm_m_s": {"300 K": [4.1, 4.2, 12, null], "600 K": [8.2, 8.4, 13, null], "900 K": [15, 15, 18, 84]}, "conductivity_over_relaxation_time_by_axis_1e18_per_ohm_m_s": {"best conducting": {"300 K": [6.0, 6.4, 20, null], "600 K": [13, 13, 21, null], "900 K": [22, 22, 28, 110]}, "second": {"300 K": [4.3, 4.4, 13, null], "600 K": [8.1, 8.4, 14, null], "900 K": [15, 15, 19, 93]}, "third": {"300 K": [2.0, 1.8, 3.6, null], "600 K": [3.8, 3.7, 4.6, null], "900 K": [7.1, 7.1, 7.9, 44]}}, "undoped_seebeck_coefficient_microvolt_per_K": {"300 K": 13, "600 K": -30, "900 K": -67}, "undoped_seebeck_coefficient_with_scattering_by_density_of_states_microvolt_per_K": {"300 K": -81, "600 K": -51, "900 K": -49}, "undoped_seebeck_coefficient_by_axis_microvolt_per_K": {"best conducting": {"300 K": -24, "600 K": -52, "900 K": -75}, "second": {"300 K": 10, "600 K": -50, "900 K": -95}, "third": {"300 K": 128, "600 K": 86, "900 K": 14}}, "undoped_conductivity_over_relaxation_time_1e18_per_ohm_m_s": {"300 K": 4.1, "600 K": 8.2, "900 K": 15}, "undoped_conductivity_over_relaxation_time_by_axis_1e18_per_ohm_m_s": {"best conducting": {"300 K": 6.0, "600 K": 13, "900 K": 22}, "second": {"300 K": 4.3, "600 K": 8.1, "900 K": 15}, "third": {"300 K": 2.0, "600 K": 3.8, "900 K": 7.1}}, "undoped_carriers_of_each_sign_per_cm3": {"300 K": 2.2e+19, "600 K": 5.1e+19, "900 K": 1.1e+20}, "fermi_level_above_the_conduction_band_bottom_eV": {"300 K": [0.1, 0.11, 0.25, null], "600 K": [0.15, 0.16, 0.24, null], "900 K": [0.2, 0.2, 0.25, 0.58]}, "conductivity_mass_in_electron_masses": {"300 K": [0.2, 0.2, 0.23, null], "600 K": [0.22, 0.23, 0.24, null], "900 K": [0.25, 0.25, 0.26, 0.34]}, "seebeck_mass_in_electron_masses": {"300 K": [0.25, 0.25, 0.42, null], "600 K": [0.35, 0.36, 0.46, null], "900 K": [0.51, 0.51, 0.56, 0.86]}, "highest_power_factor_over_relaxation_time_1e10_W_per_m_K2_s": {"300 K": 8.0, "600 K": 27, "900 K": 49}, "doping_at_that_power_factor_per_cm3": {"300 K": 8e+20, "600 K": 8e+20, "900 K": 7e+20}, "seebeck_coefficient_at_that_power_factor_microvolt_per_K": {"300 K": -33, "600 K": -61, "900 K": -88}, "with_a_coefficient_of_at_least_100_microvolt_per_K": {"highest_power_factor_over_relaxation_time_1e10_W_per_m_K2_s": {"900 K": 47}, "doping_at_that_power_factor_per_cm3": {"900 K": 5e+20}, "seebeck_coefficient_at_that_power_factor_microvolt_per_K": {"900 K": -101}}, "overlap_of_these_bands_eV": 0.08}, "structure": {"cell": {"a": 7.06, "b": 4.163, "c": 10.237, "beta": 90.63}, "sites": [["In", "2e", 0.086, 0.25, 0.3245], ["As", "2e", 0.4047, 0.25, 0.702], ["Te", "2e", 0.0841, 0.25, 0.8425], ["Te", "2e", 0.4321, 0.25, 0.1567], ["Te", "2e", 0.7456, 0.25, 0.4979]], "relaxed_in": "r²SCAN+rVV10", "starting_structure": "a calculated one from the Alexandria database"}, "ground_state": {"method": "r²SCAN+rVV10", "program": "dft", "energy_above_hull_meV_per_atom": 25, "magnetic_order": "none"}, "notes_on_the_results": {"notes": ["The undoped crystal's own electrons and holes change the coefficient by 10 μV/K or more up to 10¹⁹ per cm³ at 300 K, up to 10²⁰ at 600 K and up to 10²⁰ at 900 K, and the second set's often at heavier doping and lower temperature too. Those values, of which some even have their sign reversed, hang on the overlap, and on giving electrons and holes the same relaxation time. r²SCAN can close a real gap. HSE06 gives these bands a gap of 0.09 eV.", "The bands have an overlap of 0.08 eV, against an overlap of 0.08 eV without spin–orbit coupling. A narrow gap or an overlap can change much with the method, and these results with it.", "Within 0.3 eV of their bottom, the conduction bands have minima at the zone-boundary point k = (0.5, 0, 0) (one valley) and at the zone-boundary point k = (0.5, 0.5, −0.5) (one valley, shared by 2 bands, 0.23 eV higher). Here k is in the reciprocal axes of the conventional cell. Valleys with a barrier of under 15 meV between them count as one. Where two bands cross, the interpolation can make the crossing look like a valley.", "The sums count the calculated bands' states within 1.2 eV of the band edges, with BoltzTraP2's limit on the Fermi function's argument (fd._FD_XMAX) set to 60. For the second set, our script finds the mean squared velocity at each energy in bins of 0.005 meV, on up to eight randomly shifted k-meshes.", "BoltzTraP2 interpolated the bands from 2,022 k-points that symmetry leaves distinct, and misses further points near the edges by about 4 meV. The crystal's lattice planes lie up to 10.2 Å apart, so each k-point near a band edge was put on a line of 12 across the zone, at right angles to those planes. As a check, the sums were repeated with lines of half as many, and with a Fourier series that is smoother from one line to the next, and on a coarser mesh of the interpolated bands, each time with other random shifts. That changes the given tables of Seebeck coefficients and conductivities by 1% or less, with a coefficient's size taken as at least 86 μV/K and at most 500.", "If the real crystal has a gap, even HSE06 may leave it too narrow or closed, since the structure was relaxed without one, which can move the bonds that set it.", "The undoped values hang on the overlap, and the coefficient above all on the assumption that electrons and holes have the same relaxation time. At 300 K the two sets disagree even in its sign, so the bands alone don't settle it.", "A null Seebeck coefficient at one doping is where the Fermi level would lie over 0.5 eV beyond the overlap, which wasn't calculated.", "The highest power factor is sought among the dopings of 10¹⁷ to 10²¹ per cm³ that give the coefficient the carriers' own sign, and leave the Fermi level within 0.5 eV of the overlap. At 300, 600 and 900 K its coefficient is under 100 μV/K in size, so the carriers' own conduction of heat would leave a poor thermoelectric.", "The remaining notes are on the crystal's structure and ground state.", "The ground state's bands, in r²SCAN+rVV10, touch or overlap only slightly, and that functional can close a real gap."]}, "run_times": {"this_property": ["r²SCAN single point, 2 runs (10 atoms): 14 s (36 k-points) and 34 s (126 k-points) on 4 vCPUs (Intel Xeon).", "r²SCAN single point with band energies, 3 runs (10 atoms, 72 k-points): from 7 s (bands at 17 k-points) to 66 s (bands at 151 k-points) on 4 vCPUs, summing to 1.8 min.", "r²SCAN+SOC single point with band energies, 11 runs (10 atoms, 60 k-points): from 25 s (bands at 40 k-points) to 2.5 min (bands at 218 k-points) on 16 vCPUs, summing to 16 min.", "BoltzTraP2, band interpolation and Boltzmann transport, 4 runs (10 atoms, 9 bands): from 35 s to 74 s (both of those: 2,022 irreducible k-points) on 4 vCPUs (AMD EPYC), summing to 4.0 min.", "BoltzTraP2, band interpolation and search for valleys (10 atoms, 9 bands, 722 irreducible k-points): 23 s on 4 vCPUs (AMD EPYC).", "Together these used 4.8 vCPU-hours."]}}